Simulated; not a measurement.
{"formula": "RbKNa2I4", "space_group": "P2/m", "property": "spin–orbit splittings at the band edges", "method": {"name": "r²SCAN with spin–orbit coupling", "program": "dft", "known_error": "In our tests on 11 semiconductors with no atom heavier than tellurium, r²SCAN's split-off energies were typically 5% under the measured ones (in Carrier and Wei, arXiv:cond-mat/0403409), while its gaps are usually too narrow, and its spin splittings have had only one test against measurement (Sakano et al., arXiv:1205.3005)."}, "notes": ["The bands, and so the gap, were made self-consistent with spin–orbit coupling, with no atom moved.", "The crystal has an inversion, which with time reversal keeps every level twofold, so no band's spins are split.", "The remaining notes are on the crystal's structure and ground state.", "The gap of a halide in r²SCAN+rVV10 is typically 25 to 35% too narrow, by our tests.", "With spin–orbit coupling a gap in r²SCAN+rVV10 is usually too narrow, so it needn't be nearer the real one than the gap without."], "structure": {"cell": {"a": 8.238, "b": 4.749, "c": 8.414, "beta": 109}, "sites": [["Rb", "1a", 0, 0, 0], ["K", "1e", 0.5, 0.5, 0], ["Na", "1f", 0, 0.5, 0.5], ["Na", "1g", 0.5, 0, 0.5], ["I", "2m", 0.2459, 0, 0.7221], ["I", "2n", 0.2659, 0.5, 0.282]], "relaxed_in": "r²SCAN+rVV10", "starting_structure": "a calculated one from the Alexandria database"}, "values": {"r²SCAN_gap_without_the_coupling_eV": 4.46, "r²SCAN_gap_with_the_coupling_eV": 4.14, "valence_top_at": "Γ", "conduction_bottom_at": "Γ", "valence_spin_splitting_meV": 0, "valence_spin_splitting_coefficient_α_eV_Å": 0, "conduction_spin_splitting_meV": 0, "conduction_spin_splitting_coefficient_α_eV_Å": 0}, "ground_state": {"method": "r²SCAN+rVV10", "program": "dft", "energy_above_hull_meV_per_atom": 16, "magnetic_order": "none"}, "notes_on_the_results": {"notes": ["Without the coupling, the valence edge at Γ has three levels within 6.3 meV. With it, the second pair of levels there lies 4.9 meV lower than the first, and the third 349 meV lower. The closest fit to one threefold level has a split-off energy of 347 meV. That doesn't count as a value, since without the coupling another level lies 318 meV lower, and the coupling here may be strong enough to mingle the two.", "Without the coupling, the conduction edge isn't a threefold level that lies clear of the other bands, so it gets no split-off energy."]}, "run_times": {"this_property": ["r²SCAN single point, 2 runs (8 atoms): 8 s (32 k-points) and 23 s (120 k-points) on 4 vCPUs (Intel Xeon).", "r²SCAN single point with band energies (8 atoms, 32 k-points, bands at 88 k-points): 14 s on 16 vCPUs (Intel Xeon).", "r²SCAN single point with band energies (8 atoms, 32 k-points, bands at 5 k-points): 12 s on 4 vCPUs (Intel Xeon).", "r²SCAN+SOC single point with band energies (8 atoms, 32 k-points, with a search for the band edges over many further k-points): 6 s on 16 vCPUs (AMD EPYC).", "Together these used 8.2 vCPU-minutes."]}}